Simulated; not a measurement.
{"formula": "C22H24La2O16", "space_group": "P-1", "property": "spin–orbit splittings at the band edges", "method": {"name": "r²SCAN with spin–orbit coupling", "program": "dft", "known_error": "In our tests on 11 semiconductors with no atom heavier than tellurium, r²SCAN's split-off energies were typically 5% under the measured ones (in Carrier and Wei, arXiv:cond-mat/0403409), while its gaps are usually too narrow, and its spin splittings have had only one test against measurement (Sakano et al., arXiv:1205.3005)."}, "notes": ["The bands, and so the gap, were made self-consistent with spin–orbit coupling, with no atom moved.", "The crystal has an inversion, which with time reversal keeps every level twofold, so no band's spins are split.", "Coordinates of k are in the reciprocal axes of the conventional cell.", "The remaining notes are on the crystal's structure and ground state.", "The gap in r²SCAN+rVV10 is typically 20 to 30% too narrow, by our tests."], "caution": "The crystal's structure or ground state is in some doubt; see the notes after the results.", "structure": {"cell": {"a": 7.028, "b": 9.909, "c": 10.707, "alpha": 97.8, "beta": 109.84, "gamma": 104.6}, "sites": [["La", "2i", 0.253, 0.4086, 0.0725], ["H", "2i", 0.0454, 0.6688, 0.6978], ["H", "2i", 0.0317, 0.8651, 0.292], ["H", "2i", 0.1045, 0.396, 0.567], ["H", "2i", 0.1402, 0.5835, 0.4352], ["H", "2i", 0.1103, 0.8649, 1.0075], ["H", "2i", 0.2424, 0.1161, 0.9166], ["H", "2i", 0.2215, 0.7738, 0.1053], ["H", "2i", 0.1868, 0.8315, 0.5273], ["H", "2i", 0.2928, 0.655, 0.6958], ["H", "2i", 0.3614, 0.3176, 0.4445], ["H", "2i", 0.4301, 0.2353, 0.9018], ["H", "2i", 0.4166, 0.0411, 0.7209], ["C", "2i", 0.0157, 0.4726, 0.565], ["C", "2i", 0.1025, 0.1237, 0.216], ["C", "2i", 0.1383, 0.5959, 0.6953], ["C", "2i", 0.1354, 0.9564, 0.3774], ["C", "2i", 0.1765, 0.5377, 0.8212], ["C", "2i", 0.1865, 0.0935, 0.3537], ["C", "2i", 0.2224, 0.9381, 0.5091], ["C", "2i", 0.3202, 0.2111, 0.4624], ["C", "2i", 0.3524, 0.056, 0.6182], ["C", "2i", 0.3993, 0.1936, 0.595], ["C", "2i", 0.4706, 0.6756, 0.2927], ["O", "2i", 0.0769, 0.9513, 0.8731], ["O", "2i", 0.0374, 0.5146, 0.8733], ["O", "2i", 0.0899, 0.7969, 0.065], ["O", "2i", 0.2218, 0.2336, 0.1996], ["O", "2i", 0.3452, 0.2144, 0.9571], ["O", "2i", 0.3456, 0.5058, 0.873], ["O", "2i", 0.4013, 0.6876, 0.1682], ["O", "2i", 0.4324, 0.5544, 0.3188]], "relaxed_in": "r²SCAN+rVV10", "starting_structure": "a measured one from the Crystallography Open Database"}, "values": {"r²SCAN_gap_without_the_coupling_eV": 3.81, "r²SCAN_gap_with_the_coupling_eV": 3.81, "valence_top_at": "zone-boundary point k = (0, 0.5, −0.5)", "conduction_bottom_at": "zone-boundary point k = (0.5, 0, 0)", "valence_spin_splitting_meV": 0, "valence_spin_splitting_coefficient_α_eV_Å": 0, "conduction_spin_splitting_meV": 0, "conduction_spin_splitting_coefficient_α_eV_Å": 0}, "ground_state": {"method": "r²SCAN+rVV10", "program": "dft", "energy_above_hull_meV_per_atom": 113, "magnetic_order": "none"}, "notes_on_the_results": {"notes": ["Without the coupling, neither edge is a threefold level that lies clear of the other bands, so no split-off energy is given.", "The remaining notes are on the crystal's structure and ground state.", "The crystal's relaxation moved far from the starting structure."]}, "run_times": {"this_property": ["r²SCAN single point, 2 runs (64 atoms): 12 s (18 k-points) and 28 s (72 k-points) on 16 vCPUs (AMD EPYC).", "r²SCAN single point with band energies, 2 runs (64 atoms, 18 k-points): 20 s (bands at 29 k-points) and 28 s (bands at 77 k-points) on 16 vCPUs (AMD EPYC).", "r²SCAN+SOC single point with band energies (64 atoms, 18 k-points, with a search for the band edges over many further k-points): 54 s on 16 vCPUs (AMD EPYC).", "Together these used 38 vCPU-minutes."]}}